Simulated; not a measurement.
{"formula": "LaGdH2I4", "space_group": "P-6m2", "property": "magnetic ground state among collinear orders", "method": {"name": "r²SCAN+rVV10", "program": "dft", "known_error": "On compounds whose moments are Gd's in our tests, it told rightly whether a magnet has a net moment or is an antiferromagnet in 74 of 88, and gave a net moment to 14 of the 68 antiferromagnets. Its competing phases and elements may have used any of our builds. Put on one zero, their energies agreed within 0.13 meV per atom in nine of ten, but about one magnetic run in fifty ended in another state."}, "notes": ["The moments are spins alone, and a site's is that within a sphere whose radius is about 0.4 of its atom's shortest bond.", "The values with spin–orbit coupling rest on a further run, with no atom moved and the spins started along c. All the others leave it out.", "The gap of a halide in r²SCAN+rVV10 is typically 25 to 35% too narrow, by our tests.", "With spin–orbit coupling a gap in r²SCAN+rVV10 is usually too narrow, so it needn't be nearer the real one than the gap without.", "The nearest spins form triangles, whose three spins can't all be opposed. So a non-collinear order, which this search leaves out, may be lower."], "caution": "Some of these results are doubtful; see the notes after them.", "structure": {"cell": {"a": 4.119, "c": 15.503}, "sites": [["La", "1a", 0, 0, 0], ["Gd", "1b", 0, 0, 0.5], ["H", "1c", "1/3", "2/3", 0], ["H", "1f", "2/3", "1/3", 0.5], ["I", "2h", "1/3", "2/3", 0.3652], ["I", "2i", "2/3", "1/3", 0.1431]], "relaxed_in": "r²SCAN+rVV10", "starting_structure": "a calculated one from the Open Quantum Materials Database"}, "values": {"magnetic_order": "antiferromagnetic", "kind_of_order_is_decided_in_this_method": true, "net_moment_μB_per_formula_unit": 0.0, "site_moments_μB": {"Gd": [6.91, -6.91]}, "with_spin_orbit": {"sizes_of_spin_moments_μB": {"Gd": 6.89}}, "without_it_on_the_same_k_points": {"sizes_of_spin_moments_μB": {"Gd": 6.91}}, "list_of_orders": [{"order": "the ground state's order (spins opposed in 2/3 of the Gd–Gd pairs at 4.12 Å, 1/3 at 7.13 Å and all at 15.50 Å)", "energy_meV_per_magnetic_atom": -1.8}, {"order": "spins opposed in 2/3 of the Gd–Gd pairs at 4.12 Å, 2/3 at 7.13 Å and all at 15.50 Å", "energy_meV_per_magnetic_atom": -1.8}, {"order": "spins opposed in 2/3 of the Gd–Gd pairs at 4.12 Å, 2/3 at 7.13 Å and none at 15.50 Å", "energy_meV_per_magnetic_atom": -1.8}, {"order": "spins opposed in none of the Gd–Gd pairs at 4.12 Å, none at 7.13 Å and all at 15.50 Å", "energy_meV_per_magnetic_atom": 0.0}, {"order": "parallel spins", "energy_meV_per_magnetic_atom": 0}]}, "ground_state": {"method": "r²SCAN+rVV10", "program": "dft", "energy_above_hull_meV_per_atom": 9}, "notes_on_the_results": {"notes": ["By their coarse meshes of k-points, the list's energies can be several meV off.", "Spins are opposed in 2/3 of the Gd–Gd pairs at 4.12 Å.", "This is the lowest state found from five collinear starts. The list's distances and energies, per Gd, are from rougher runs with fewer k-points, on the structure relaxed from parallel spins. With the full k-points, and relaxed only where that promised a gain, this state lies 1.8 meV per Gd below parallel spins. Relaxing this order promised next to no gain, so its structure is the one to which the parallel start relaxed.", "The ground state's band edges weren't searched for again with spin–orbit coupling, so its gap with that may be too wide."]}}